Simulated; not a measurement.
{"formula": "Sr4FeIrO8", "space_group": "Cmmm", "property": "magnetocrystalline anisotropy and orbital moments", "method": {"name": "r²SCAN with spin–orbit coupling, by second variation with a local stand-in for r²SCAN's exchange–correlation kernel in the spins' response", "program": "dft", "known_error": "On 20 ferromagnetic metals in our tests, given their measured structures and orders, it had the measured easy direction for 15 and the anisotropy constant within a factor of two for 10, but another order can reverse its sign."}, "notes": ["These values belong to the calculated collinear order, which may well not be the real one, and another order would have others.", "The finest k-mesh has 2,400 points, with 113 empty bands and a smearing of 0.1 eV.", "An element's sites are numbered as they come in the structure.", "The remaining notes are on the crystal's structure and ground state.", "r²SCAN+U can choose the wrong magnetic order, or give one to a crystal that really has none."], "caution": "The crystal's structure or ground state is in some doubt; see the notes after the results.", "values": {"anisotropy_constant_MJ_per_m3": null}, "structure": {"cell": {"a": 5.547, "b": 12.523, "c": 5.576}, "sites": [["Sr", "4i", 0, 0.355, 0], ["Sr", "4j", 0, 0.1431, 0.5], ["Fe", "2a", 0, 0, 0], ["Ir", "2c", 0.5, 0, 0.5], ["O", "4i", 0, 0.1613, 0], ["O", "4j", 0, 0.3407, 0.5], ["O", "8o", 0.2529, 0, 0.2529]], "relaxed_in": "r²SCAN+U (U = 2.5 eV on Fe)", "starting_structure": "a calculated one, made by putting other elements into a structure from the Materials Project or the Crystallography Open Database and relaxing it with the learned potential PET-OMat"}, "ground_state": {"method": "r²SCAN+U", "program": "dft", "energy_above_hull_meV_per_atom": 0, "magnetic_order": "ferromagnetic", "kind_of_order_is_decided_in_this_method": false}, "notes_on_the_results": {"notes": ["None of the figures below is given as a value, since it is an oxide or a halide that comes out as a metal, which is often false and then spoils the anisotropy.", "Spin–orbit coupling is added to the collinear state by second variation. In r²SCAN the spin moments within atomic spheres are Fe 3.83, Ir 0.90, O1 0.19, O2 0.10, O3 0.22 μB. This calculation leaves out the U, so its moments and gap differ from the ground state's. The net spin moment gives μ₀M = 0.42 T. The magnetic atoms are taken to be those of Fe and Ir.", "The easiest direction comes out as c. Spins along b cost 9.61 meV per magnetic atom more, and along a, the hardest, 16.38. The barrier between the first two is K = 15.90 MJ/m³, to within about 3.84 from the k-points and their smearing.", "Orbital moments within atomic spheres, in second variation, with the spins along c and then along b, and positive where parallel to the atom's spin: Fe 0.026 and 0.036; Ir 0.252 and 0.245; O1 0.000 and −0.003; O2 0.011 and 0.025; O3 0.025 and 0.013 μB.", "The remaining notes are on the crystal's structure and ground state.", "The magnetic order is undecided, since the lowest states are too close to rank with confidence.", "The ground state's Fermi level lies about 0.6 eV below a gap of about 1.0 eV, with 2 holes between them for every 14 atoms.", "The crystal comes out as a metal with its U, which suits insulators: a U favours moments, and an order of charges or orbitals that would open a gap can be missed.", "The ground state leaves out spin–orbit coupling, which is strong on Ir, and can change or remove the moments, and with them the order and any gap.", "A further run with spin–orbit coupling ended with markedly other moments than the ground state's, which may or may not be the coupling's doing."]}, "run_times": {"this_property": ["r²SCAN single point with force-theorem magnetic anisotropy, 2 runs (14 atoms, 300 k-points, spin-polarised): 62 s and 2.7 min (2,400-point k-mesh for the non-self-consistent bands) on 16 vCPUs (AMD EPYC).", "pymatgen, Ewald sums of magnetic dipoles: 1 s on 4 vCPUs (AMD EPYC).", "Together these used 60 vCPU-minutes."]}}